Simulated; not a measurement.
{"property": "how strain changes a hop's barrier", "host": "diamond", "formula": "C", "defect": "B on a site of C paired with a vacancy of C", "symbol": "B_C–v_C", "method": "Plane-wave PAW DFT, in a supercell of 256 sites with one k-point away from Γ, Gaussian smearing of 0.01 eV and no symmetry, at 0 K and without vibrations, dispersion or spin–orbit coupling. The starts are the lowest form and the highest saddle of the lowest path for long-range travel that a search with elastic bands had found in r²SCAN, without strain and with an older build. That path keeps the vacancy within 3.0 Å of the guest. r²SCAN relaxed the atoms to 0.005 eV/Å without strain, and to 0.01 at each strain of the series. The saddle, to twice those forces, came from a minimum-mode search that tested its curvature and order once but not its ends, and was mostly followed by relaxations across that mode and our own Newton steps along it. HSE06 and PBEsol each moved the atoms again, without strain. Each method has its own lattice and elastic constants, and its cutoff's middle is 450 eV in r²SCAN, 390 eV in HSE06 and 390 eV in PBEsol. Each relaxed cell was searched for lower electronic states, with an open shell's net spin held. A strained one starts from the unstrained structure and magnetic order, so another form may come lower under strain. Dipoles come from the stress less the perfect supercell's, averaged over the defect's own symmetry. Charged formation energies have Kumagai and Oba's correction, with r²SCAN's static permittivity and its slope in the strain. Their dipoles take the band edge's own slope, in place of the program's estimated offset. A barrier is a plain difference of energies.", "known_error": "This kind missed its check against measurements. The main methods missed five measured migration volumes, all small, by 93% of their mean size on average. Only one was in a host with a gap, germanium, where r²SCAN has the right sign but over twice the size. No saddle's anisotropy was checked. A migration volume can depend on the supercell's size, mostly in oxides and Ge. In r²SCAN a larger supercell changed 13 of 77 migration volumes by over 10% and 0.5 Å³, with a median of 19% among those. Ten of them were among the 32 in oxides, and two among the five in Ge.", "definitions": "Strain and stress are positive in tension. The conventional cell's a lies along x and its b in the plane of x and y, and tensors are listed as xx, yy, zz, yz, xz and xy. The elastic dipole is minus the formation energy's slope in the strain, with the atoms' chemical potentials fixed. The relaxation volume is that energy's slope in the pressure, where 1 Å³ is 6.24 meV/GPa. It's the crystal's change of volume at a fixed number of sites. An atom's listed neighbours are only its nearest, and may leave out bonds that are over about a tenth longer. So these volumes and the series leave out the new site that a vacancy's atom may take elsewhere, which its formation volume and enthalpy would include. A charged defect's values depend on where its electrons go, and have the Fermi level tied to the valence band's top unless they name the conduction band. Where a strain splits either edge, dipoles and slopes take its mean. The barrier is the saddle's energy over the lowest form's, which needn't lie beside it, and leaves out the defect's formation. The migration dipole is the saddle's less the mean over the lowest form's orientations, and a positive migration volume means that pressure raises the barrier. Under biaxial strain the crystal is a film on the named plane with a free face, and under uniaxial stress a bar along the named direction with free sides, both by linear elasticity. Slopes are for the printed orientation under each equivalent plane or direction. The series takes at each sign the one that lowers the energy most, as if the defect could turn, and does so for the form and the saddle separately, so it gives the easiest copy of this hop, which needn't be enough for long-range travel. The barrier's slopes hold only while a strain splits the lowest form's orientations by less than kT.", "notes": ["This charge needn't be the stable one at a given Fermi level."], "host_crystal": {"space_group": "Fd-3m", "a_b_c_Å": {"r²SCAN": [3.56, 3.56, 3.56], "HSE06": [3.545, 3.545, 3.545], "PBEsol": [3.554, 3.554, 3.554]}, "volume_per_atom_Å3": {"r²SCAN": 5.64, "HSE06": 5.57, "PBEsol": 5.61}, "bulk_modulus_GPa": {"r²SCAN": 451, "HSE06": 471, "PBEsol": 451}, "elastic_constants_in_r²SCAN_GPa": {"C11": 1113, "C12": 120, "C44": 588}, "band_gap_eV": {"r²SCAN": 4.36, "HSE06": 5.33, "PBEsol": 4.03}, "gap_under_pressure_meV_per_GPa": {"r²SCAN": 5.1, "HSE06": 5.3, "PBEsol": 5.0}}, "lowest_form": {"charge": -1, "net_spin_μB": 2, "structure_in_r²SCAN": {"point_group_within_0.04_Å": "3m", "in_words": "One B has 3 C at 1.56 Å, and lies on a site of C, which in the perfect crystal has 4 neighbours at a mean 1.54 Å. A site of C, which in the perfect crystal has 4 neighbours at a mean 1.54 Å, is empty, with 1 B at 1.54 Å and 3 C at 1.64 Å from its middle. The largest moments, in μB, are 0.44 on C, 0.44 on C and 0.44 on C.", "nearest_atoms_Å": ["B -0.45 0.45 -0.45", "C -1.33 -0.49 -1.33", "C 0.49 1.33 -1.33", "C -1.33 1.33 0.49", "C -0.52 -1.38 1.38", "C 1.38 0.52 1.38", "C 1.38 -1.38 -0.52"]}, "Bader_charges_and_volumes_in_r²SCAN": "B +1.88 e and 2.9 Å³", "elastic_dipole_eV": {"r²SCAN": [3.5, 3.5, 3.5, 5.8, -5.8, 5.8], "HSE06": [3.4, 3.4, 3.4, 6.0, -6.0, 6.0], "PBEsol": [2.6, 2.6, 2.6, 6.0, -6.0, 6.0]}, "relaxation_volume_Å3": {"r²SCAN": 1.2, "HSE06": 1.2, "PBEsol": 0.9}, "relaxation_volume_with_the_Fermi_level_at_the_conduction_band_Å3": {"r²SCAN": 0.4, "HSE06": 0.3, "PBEsol": 0.1}}, "saddle": {"charge": -1, "net_spin_μB": 2, "structure_in_r²SCAN": {"point_group_within_0.04_Å": "1", "in_words": "One B has 4 C at 1.54 to 1.60 Å, and lies on a site of C, which in the perfect crystal has 4 neighbours at a mean 1.54 Å. One C lies between the sites, with 2 C at 1.66 Å and 2 C at 1.88 to 1.94 Å. A site of C, which in the perfect crystal has 4 neighbours at a mean 1.54 Å, is empty, with 3 C at 1.53 to 1.68 Å from its middle. A site of C, which in the perfect crystal has 4 neighbours at a mean 1.54 Å, is empty, with 2 C at 1.52 Å and 1 C at 1.71 Å from its middle. The largest moments, in μB, are 0.47 on C, 0.43 on C, 0.17 on C and 0.14 on C.", "nearest_atoms_Å": ["B -0.32 -1.72 -1.05", "C 0.10 0.73 0.49", "C -0.42 1.77 -0.99", "C 1.35 1.76 0.84", "C -1.13 1.06 1.55", "C -1.33 -0.89 -0.25", "C 0.65 -0.79 1.57", "C 0.59 -0.83 -1.97", "C 0.58 -2.63 -0.14", "C -1.25 -2.65 -1.97", "C 1.54 -0.06 -1.15"]}, "Bader_charges_and_volumes_in_r²SCAN": "B +2.01 e and 1.8 Å³; C -0.04 e and 7.2 Å³", "elastic_dipole_eV": {"r²SCAN": [5.2, 0.8, 1.0, 17.0, 9.6, -10.7], "HSE06": [5.9, 0.2, -0.3, 19.0, 9.0, -9.7], "PBEsol": [3.1, -0.5, -0.4, 15.1, 9.6, -10.7]}, "relaxation_volume_Å3": {"r²SCAN": 0.8, "HSE06": 0.7, "PBEsol": 0.3}, "relaxation_volume_with_the_Fermi_level_at_the_conduction_band_Å3": {"r²SCAN": 0.0, "HSE06": -0.2, "PBEsol": -0.5}}, "hop": {"largest_moves_between_its_ends": "C by (1.1, 1.0, -1.1) Å", "barrier_eV": {"r²SCAN": 4.31, "HSE06": 4.48, "PBEsol": 4.01}, "migration_dipole_eV": {"r²SCAN": [1.8, -2.7, -2.5, 17.0, 9.6, -10.7], "HSE06": [2.5, -3.3, -3.7, 19.0, 9.0, -9.7], "PBEsol": [0.5, -3.1, -3.0, 15.1, 9.6, -10.7]}, "migration_volume_Å3": {"r²SCAN": -0.4, "HSE06": -0.5, "PBEsol": -0.7}, "slopes_of_the_barrier": {"meV_per_%_of_biaxial_strain": {"(0 0 1)": {"r²SCAN": 4, "HSE06": -1, "PBEsol": 18}, "(0 1 0)": {"r²SCAN": 2, "HSE06": 5, "PBEsol": 16}, "(1 0 0)": {"r²SCAN": 56, "HSE06": 76, "PBEsol": 62}}, "meV_per_%_of_strain_under_uniaxial_stress": {"[1 1 0]": {"r²SCAN": 110, "HSE06": 97, "PBEsol": 117}, "[1 -1 0]": {"r²SCAN": -106, "HSE06": -98, "PBEsol": -100}, "[1 0 -1]": {"r²SCAN": 98, "HSE06": 93, "PBEsol": 105}, "[0 1 1]": {"r²SCAN": -145, "HSE06": -155, "PBEsol": -122}, "[1 0 1]": {"r²SCAN": -96, "HSE06": -89, "PBEsol": -89}, "[0 1 -1]": {"r²SCAN": 200, "HSE06": 230, "PBEsol": 183}}}, "classical_rates_with_an_assumed_prefactor_of_1e13_per_s": {"at_400_°C": {"log10_of_hops_per_s": {"r²SCAN": -19.2, "HSE06": -20.5, "PBEsol": -17.0}, "factor_at_1_GPa_of_pressure": {"r²SCAN": 1.0, "HSE06": 1.1, "PBEsol": 1.1}, "range_of_the_methods_in_decades": 3.5}, "at_1000_°C": {"log10_of_hops_per_s": {"r²SCAN": -4.0, "HSE06": -4.7, "PBEsol": -2.9}, "factor_at_1_GPa_of_pressure": {"r²SCAN": 1.0, "HSE06": 1.0, "PBEsol": 1.0}, "range_of_the_methods_in_decades": 1.8}}}, "agreement_of_the_methods": "Each of the defect's volumes and slopes has 3 methods. Of the 12 that aren't close to zero, they differ on the sign of 1 (the biaxial slope for the barrier on (0 0 1)), and their range is a median 23% of the largest size.", "series_in_r²SCAN": {"hydrostatic_pressure": {"volume_change_%": [-1.5, 0.0, 1.5], "pressure_GPa": [6.97, 0.0, -6.56], "lowest_form": {"mean_distance_from_B_to_its_3_nearest_C_Å": [1.561, 1.565, 1.57], "mean_distance_from_an_empty_site_of_C_to_its_neighbours_Å": [1.595, 1.613, 1.63]}, "saddle": {"mean_distance_from_B_to_its_4_nearest_C_Å": [1.562, 1.57, 1.578], "mean_distance_from_an_empty_site_of_C_to_its_neighbours_less_any_that_has_left_its_site_Å": [1.572, 1.586, 1.599]}, "barrier_eV": [4.288, 4.307, 4.323]}, "biaxial_strain_on_(0 0 1)_unless_another_is_named": {"strain_%": [-2.0, -1.0, 0.0, 1.0, 2.0], "stress_GPa": [-26.07, -12.54, 0.0, 11.62, 22.38], "volume_change_per_unit_strain": 1.78, "lowest_form": {"mean_distance_from_B_to_its_3_nearest_C_Å": [1.557, 1.561, 1.565, 1.571, 1.576], "mean_distance_from_an_empty_site_of_C_to_its_neighbours_Å": [1.569, 1.591, 1.613, 1.634, 1.655]}, "saddle": {"plane": ["(1 0 0)", "(1 0 0)", null, "(0 1 0)", "(0 1 0)"], "mean_distance_from_B_to_its_4_nearest_C_Å": [1.554, 1.562, 1.57, 1.58, 1.591], "mean_distance_from_an_empty_site_of_C_to_its_neighbours_less_any_that_has_left_its_site_Å": [1.552, 1.569, 1.586, 1.602, 1.617]}, "barrier_eV": [4.179, 4.246, 4.307, 4.313, 4.326]}, "uniaxial_stress_along_[1 1 0]_unless_another_is_named": {"strain_%": [-1.0, 0.0, 1.0], "stress_GPa": [-12.3, 0.0, 11.54], "volume_change_per_unit_strain": 0.88, "lowest_form": {"direction": ["[1 -1 0]", null, "[1 1 0]"], "mean_distance_from_B_to_its_3_nearest_C_Å": [1.567, 1.565, 1.572], "mean_distance_from_an_empty_site_of_C_to_its_neighbours_Å": [1.6, 1.613, 1.621]}, "saddle": {"direction": ["[0 1 -1]", null, "[0 1 1]"], "mean_distance_from_B_to_its_4_nearest_C_Å": [1.566, 1.57, 1.573], "mean_distance_from_an_empty_site_of_C_to_its_neighbours_less_any_that_has_left_its_site_Å": [1.58, 1.586, 1.597]}, "barrier_eV": [4.161, 4.307, 4.214]}}, "run_times": ["r²SCAN relaxation and search for lower states of the perfect supercell, in the DFT code (256 atoms): 114 s on 8 vCPUs (AMD EPYC).", "r²SCAN relaxation and search for lower states, in the DFT code (255 atoms): 339 s on 8 vCPUs (AMD EPYC).", "r²SCAN relaxations and searches for lower states under strain of the perfect supercell, in the DFT code, 8 runs (256 atoms): 117 to 241 s each on 8 vCPUs (AMD EPYC).", "r²SCAN relaxations and searches for lower states under strain, in the DFT code (255 atoms): 4,500 s on 8 vCPUs (Intel Xeon).", "r²SCAN saddle search and search for lower states, in the DFT code (255 atoms): 978 s on 8 vCPUs (AMD EPYC).", "r²SCAN saddle searches and searches for lower states under strain, in the DFT code (255 atoms): 3,211 s on 8 vCPUs (Intel Xeon).", "HSE06 relaxation and search for lower states of the perfect supercell, in the DFT code (256 atoms): 571 s on 8 vCPUs (AMD EPYC).", "HSE06 relaxation and search for lower states, in the DFT code (255 atoms): 2,844 s on 8 vCPUs (Intel Xeon).", "HSE06 saddle search and search for lower states, in the DFT code (255 atoms): 3,703 s on 8 vCPUs (Intel Xeon).", "PBEsol relaxation and search for lower states of the perfect supercell, in the DFT code (256 atoms): 39 s on 8 vCPUs (AMD EPYC).", "PBEsol relaxation and search for lower states, in the DFT code (255 atoms): 423 s on 8 vCPUs (Intel Xeon).", "PBEsol saddle search and search for lower states, in the DFT code (255 atoms): 462 s on 8 vCPUs (Intel Xeon)."]}